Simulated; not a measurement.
{"material": "amorphous Nb₀.₈Mg₀.₂O₁.₈₉N₀.₂₁ on 4H-SiC", "family": "amorphous insulators on GaN and silicon carbide", "design": {"channel": "4H-SiC", "host": "Nb", "guest": "Mg", "share": 0.2, "nitrogen": 0.1}, "what": "one periodic stack of amorphous Nb₀.₈Mg₀.₂O₁.₈₉N₀.₂₁ and 4H-SiC(0001), with two interfaces", "formula": "Mg6Nb24C120H24N8O66Si120", "method": "Quenched from the melt with the learned potential PET-MAD, and partly relaxed in r²SCAN with the channel's inner planes held. The barriers use this stack's line-up, HSE06 edges for the channel, and dielectric-dependent PBE0 edges for the vibrating glass. The channel is two mirrored halves, whose backs are capped with hydrogen and face each other across a gap.", "check_against_measurements": {"summary": "Barriers for holes were compared with 18 photoemission values from three groups, mostly of simple oxides on GaN. A change of insulator within one group's values was 0.63 eV off, against 1.03 eV for predicting no change, but among the metal oxides alone it was hardly better than predicting no change. Barriers for electrons failed the same check (1.6 eV off, no better than no change), and oxynitrides, the interface's own dipole and the other properties are unchecked.", "properties": {"barrier for holes": {"bar": "missed, with an error in a change of 0.63 eV, where 0.5 was allowed and predicting no change gives 1.03", "least_change_taken_as_resolved": "0.65 eV"}}, "failed": {"barrier for electrons": "an error in a change of 1.63 eV, against a bar of 0.50 and 1.60 for predicting no change"}}, "known_limit": "Against 12 measured cases on GaN and SiC, ten of this method's conduction edges were within about 0.8 eV, as often high as low. MgO's was about 3 eV too low, and that of an oxide of Al and Ti 1.5 eV too high. So a change in the barrier for electrons between insulators was no better than predicting none.", "caveats": ["By our own rule, a cell is partly crystallised if its cations' strongest Bragg peak is over half a perfect crystal's. Glassy ones have 0.15 to 0.4 of it, and some lie between.", "The hybrid's gaps of these glasses can miss those of real films by about 2 eV either way. Silica's is 9.9 eV against a measured 8.9 (Afanas'ev and Stesmans, 2000), and MgO's barriers on GaN are 2.3 eV for holes and 0.1 for electrons, against a measured 1.2 and 2.8 (Supardan and colleagues, 2019)."], "quench_ps": 14.1, "partly_crystallised": false, "strongest_bragg_peak_of_the_cations": 0.31, "barriers_ev": {"electrons": -0.188, "holes": 1.802}, "r2scan_gap_at_one_k_point_ev": 1.742, "largest_force_left_ev_angstrom": 0.077, "structure_from_learned_potential": {"lattice_angstrom": [[9.228, 5.328, 0.0], [-9.228, 5.328, 0.0], [0.0, 0.0, 46.398]], "sites_fractional": [["Si", 0.0025, 0.5062, 0.5887], ["Si", 0.1713, 0.8393, 0.5903], ["Si", 0.0028, 0.0032, 0.5911], ["Si", 0.1705, 0.3404, 0.5911], ["Si", 0.3361, 0.6681, 0.5905], ["Si", 0.3347, 0.1679, 0.5922], ["Si", 0.5042, 0.5074, 0.5905], ["Si", 0.6692, 0.8374, 0.5879], ["Si", 0.5004, 0.9989, 0.5907], ["Si", 0.6675, 0.3361, 0.5922], ["Si", 0.832, 0.6714, 0.59], ["Si", 0.8343, 0.1752, 0.5924], ["C", 0.1704, 0.6715, 0.5772], ["C", 0.3367, 0.0046, 0.577], ["C", 0.1692, 0.1708, 0.5783], ["C", 0.3359, 0.5034, 0.5768], ["C", 0.5, 0.8342, 0.5763], ["C", 0.5009, 0.3357, 0.5786], ["C", 0.6681, 0.6702, 0.5753], ["C", 0.838, 0.0084, 0.5781], ["C", 0.6663, 0.169, 0.578], ["C", 0.8328, 0.5027, 0.5774], ["C", 0.002, 0.8365, 0.5772], ["C", 0.0021, 0.3377, 0.5773], ["Si", 0.1675, 0.6676, 0.5363], ["Si", 0.3341, 0.0012, 0.5365], ["Si", 0.1672, 0.1674, 0.5369], ["Si", 0.3338, 0.5006, 0.5363], ["Si", 0.4994, 0.8331, 0.536], ["Si", 0.5, 0.3332, 0.5371], ["Si", 0.6666, 0.6668, 0.5356], ["Si", 0.8347, 0.0022, 0.5367], ["Si", 0.6664, 0.1671, 0.5369], ["Si", 0.8326, 0.5001, 0.5365], ["Si", 0.0002, 0.8339, 0.5364], ["Si", 0.0001, 0.3336, 0.5365], ["C", 0.1667, 0.5, 0.5229], ["C", 0.3333, 0.8333, 0.5229], ["C", 0.1667, 1.0, 0.5229], ["C", 0.3333, 0.3333, 0.5229], ["C", 0.5, 0.6667, 0.5229], ["C", 0.5, 0.1667, 0.5229], ["C", 0.6667, 0.5, 0.5229], ["C", 0.8333, 0.8333, 0.5229], ["C", 0.6667, 1.0, 0.5229], ["C", 0.8333, 0.3333, 0.5229], ["C", 0.0, 0.6667, 0.5229], ["C", 0.0, 0.1667, 0.5229], ["Si", 0.1667, 0.5, 0.4821], ["Si", 0.3333, 0.8333, 0.4821], ["Si", 0.1667, 1.0, 0.4821], ["Si", 0.3333, 0.3333, 0.4821], ["Si", 0.5, 0.6667, 0.4821], ["Si", 0.5, 0.1667, 0.4821], ["Si", 0.6667, 0.5, 0.4821], ["Si", 0.8333, 0.8333, 0.4821], ["Si", 0.6667, 1.0, 0.4821], ["Si", 0.8333, 0.3333, 0.4821], ["Si", 0.0, 0.6667, 0.4821], ["Si", 0.0, 0.1667, 0.4821], ["C", 0.1667, 0.6667, 0.4685], ["C", 0.3333, 0.0, 0.4685], ["C", 0.1667, 0.1667, 0.4685], ["C", 0.3333, 0.5, 0.4685], ["C", 0.5, 0.8333, 0.4685], ["C", 0.5, 0.3333, 0.4685], ["C", 0.6667, 0.6667, 0.4685], ["C", 0.8333, 0.0, 0.4685], ["C", 0.6667, 0.1667, 0.4685], ["C", 0.8333, 0.5, 0.4685], ["C", 0.0, 0.8333, 0.4685], ["C", 0.0, 0.3333, 0.4685], ["Si", 0.1667, 0.6667, 0.4278], ["Si", 0.3333, 0.0, 0.4278], ["Si", 0.1667, 0.1667, 0.4278], ["Si", 0.3333, 0.5, 0.4278], ["Si", 0.5, 0.8333, 0.4278], ["Si", 0.5, 0.3333, 0.4278], ["Si", 0.6667, 0.6667, 0.4278], ["Si", 0.8333, 0.0, 0.4278], ["Si", 0.6667, 0.1667, 0.4278], ["Si", 0.8333, 0.5, 0.4278], ["Si", 0.0, 0.8333, 0.4278], ["Si", 0.0, 0.3333, 0.4278], ["C", 1.0, 0.5, 0.4144], ["C", 0.1667, 0.8333, 0.4144], ["C", 0.0, 0.0, 0.4144], ["C", 0.1667, 0.3333, 0.4144], ["C", 0.3333, 0.6667, 0.4144], ["C", 0.3333, 0.1667, 0.4144], ["C", 0.5, 0.5, 0.4144], ["C", 0.6667, 0.8333, 0.4144], ["C", 0.5, 1.0, 0.4144], ["C", 0.6667, 0.3333, 0.4144], ["C", 0.8333, 0.6667, 0.4144], ["C", 0.8333, 0.1667, 0.4144], ["Si", 1.0, 0.5, 0.3736], ["Si", 0.1667, 0.8333, 0.3736], ["Si", 0.0, 0.0, 0.3736], ["Si", 0.1667, 0.3333, 0.3736], ["Si", 0.3333, 0.6667, 0.3736], ["Si", 0.3333, 0.1667, 0.3736], ["Si", 0.5, 0.5, 0.3736], ["Si", 0.6667, 0.8333, 0.3736], ["Si", 0.5, 1.0, 0.3736], ["Si", 0.6667, 0.3333, 0.3736], ["Si", 0.8333, 0.6667, 0.3736], ["Si", 0.8333, 0.1667, 0.3736], ["C", 0.1667, 0.6667, 0.36], ["C", 0.3333, 0.0, 0.36], ["C", 0.1667, 0.1667, 0.36], ["C", 0.3333, 0.5, 0.36], ["C", 0.5, 0.8333, 0.36], ["C", 0.5, 0.3333, 0.36], ["C", 0.6667, 0.6667, 0.36], ["C", 0.8333, 0.0, 0.36], ["C", 0.6667, 0.1667, 0.36], ["C", 0.8333, 0.5, 0.36], ["C", 0.0, 0.8333, 0.36], ["C", 0.0, 0.3333, 0.36], ["H", 0.1667, 0.6667, 0.3369], ["H", 0.3333, 0.0, 0.3369], ["H", 0.1667, 0.1667, 0.3369], ["H", 0.3333, 0.5, 0.3369], ["H", 0.5, 0.8333, 0.3369], ["H", 0.5, 0.3333, 0.3369], ["H", 0.6667, 0.6667, 0.3369], ["H", 0.8333, 0.0, 0.3369], ["H", 0.6667, 0.1667, 0.3369], ["H", 0.8333, 0.5, 0.3369], ["H", 0.0, 0.8333, 0.3369], ["H", 0.0, 0.3333, 0.3369], ["Si", 0.9984, 0.5018, 0.9993], ["Si", 0.1678, 0.8346, 0.9985], ["Si", 0.9995, 0.0038, 0.9995], ["Si", 0.1712, 0.3337, 0.9994], ["Si", 0.3328, 0.6664, 0.9985], ["Si", 0.3313, 0.1646, 0.9996], ["Si", 0.5031, 0.5037, 0.9999], ["Si", 0.6663, 0.8326, 0.9998], ["Si", 0.4951, 0.9973, 0.9992], ["Si", 0.6638, 0.3313, 0.0017], ["Si", 0.8354, 0.6679, 0.9998], ["Si", 0.8308, 0.1635, 0.9999], ["C", 0.1652, 0.667, 0.0126], ["C", 0.3318, 0.9995, 0.0135], ["C", 0.1671, 0.1669, 0.0138], ["C", 0.335, 0.5009, 0.0132], ["C", 0.5002, 0.8337, 0.0129], ["C", 0.4978, 0.3331, 0.0131], ["C", 0.6692, 0.6683, 0.0136], ["C", 0.8319, 0.9992, 0.0139], ["C", 0.6642, 0.1645, 0.0131], ["C", 0.8319, 0.4997, 0.0138], ["C", 0.001, 0.8352, 0.0126], ["C", 0.0008, 0.334, 0.0117], ["Si", 0.1664, 0.6669, 0.0536], ["Si", 0.3327, 0.9996, 0.0541], ["Si", 0.1668, 0.1665, 0.0542], ["Si", 0.3336, 0.5002, 0.0539], ["Si", 0.5, 0.8335, 0.0538], ["Si", 0.4991, 0.3332, 0.0542], ["Si", 0.6673, 0.6673, 0.0542], ["Si", 0.833, 0.9996, 0.0542], ["Si", 0.666, 0.1657, 0.0542], ["Si", 0.8334, 0.5003, 0.0544], ["Si", 0.0004, 0.8338, 0.0537], ["Si", 0.0005, 0.3336, 0.0536], ["C", 0.1667, 0.5, 0.0677], ["C", 0.3333, 0.8333, 0.0677], ["C", 0.1667, 1.0, 0.0677], ["C", 0.3333, 0.3333, 0.0677], ["C", 0.5, 0.6667, 0.0677], ["C", 0.5, 0.1667, 0.0677], ["C", 0.6667, 0.5, 0.0677], ["C", 0.8333, 0.8333, 0.0677], ["C", 0.6667, 1.0, 0.0677], ["C", 0.8333, 0.3333, 0.0677], ["C", 0.0, 0.6667, 0.0677], ["C", 0.0, 0.1667, 0.0677], ["Si", 0.1667, 0.5, 0.1085], ["Si", 0.3333, 0.8333, 0.1085], ["Si", 0.1667, 1.0, 0.1085], ["Si", 0.3333, 0.3333, 0.1085], ["Si", 0.5, 0.6667, 0.1085], ["Si", 0.5, 0.1667, 0.1085], ["Si", 0.6667, 0.5, 0.1085], ["Si", 0.8333, 0.8333, 0.1085], ["Si", 0.6667, 1.0, 0.1085], ["Si", 0.8333, 0.3333, 0.1085], ["Si", 0.0, 0.6667, 0.1085], ["Si", 0.0, 0.1667, 0.1085], ["C", 0.1667, 0.6667, 0.1221], ["C", 0.3333, 0.0, 0.1221], ["C", 0.1667, 0.1667, 0.1221], ["C", 0.3333, 0.5, 0.1221], ["C", 0.5, 0.8333, 0.1221], ["C", 0.5, 0.3333, 0.1221], ["C", 0.6667, 0.6667, 0.1221], ["C", 0.8333, 0.0, 0.1221], ["C", 0.6667, 0.1667, 0.1221], ["C", 0.8333, 0.5, 0.1221], ["C", 0.0, 0.8333, 0.1221], ["C", 0.0, 0.3333, 0.1221], ["Si", 0.1667, 0.6667, 0.1628], ["Si", 0.3333, 0.0, 0.1628], ["Si", 0.1667, 0.1667, 0.1628], ["Si", 0.3333, 0.5, 0.1628], ["Si", 0.5, 0.8333, 0.1628], ["Si", 0.5, 0.3333, 0.1628], ["Si", 0.6667, 0.6667, 0.1628], ["Si", 0.8333, 0.0, 0.1628], ["Si", 0.6667, 0.1667, 0.1628], ["Si", 0.8333, 0.5, 0.1628], ["Si", 0.0, 0.8333, 0.1628], ["Si", 0.0, 0.3333, 0.1628], ["C", 1.0, 0.5, 0.1762], ["C", 0.1667, 0.8333, 0.1762], ["C", 0.0, 0.0, 0.1762], ["C", 0.1667, 0.3333, 0.1762], ["C", 0.3333, 0.6667, 0.1762], ["C", 0.3333, 0.1667, 0.1762], ["C", 0.5, 0.5, 0.1762], ["C", 0.6667, 0.8333, 0.1762], ["C", 0.5, 1.0, 0.1762], ["C", 0.6667, 0.3333, 0.1762], ["C", 0.8333, 0.6667, 0.1762], ["C", 0.8333, 0.1667, 0.1762], ["Si", 1.0, 0.5, 0.2171], ["Si", 0.1667, 0.8333, 0.2171], ["Si", 0.0, 0.0, 0.2171], ["Si", 0.1667, 0.3333, 0.2171], ["Si", 0.3333, 0.6667, 0.2171], ["Si", 0.3333, 0.1667, 0.2171], ["Si", 0.5, 0.5, 0.2171], ["Si", 0.6667, 0.8333, 0.2171], ["Si", 0.5, 1.0, 0.2171], ["Si", 0.6667, 0.3333, 0.2171], ["Si", 0.8333, 0.6667, 0.2171], ["Si", 0.8333, 0.1667, 0.2171], ["C", 0.1667, 0.6667, 0.2307], ["C", 0.3333, 0.0, 0.2307], ["C", 0.1667, 0.1667, 0.2307], ["C", 0.3333, 0.5, 0.2307], ["C", 0.5, 0.8333, 0.2307], ["C", 0.5, 0.3333, 0.2307], ["C", 0.6667, 0.6667, 0.2307], ["C", 0.8333, 0.0, 0.2307], ["C", 0.6667, 0.1667, 0.2307], ["C", 0.8333, 0.5, 0.2307], ["C", 0.0, 0.8333, 0.2307], ["C", 0.0, 0.3333, 0.2307], ["H", 0.1667, 0.6667, 0.2537], ["H", 0.3333, 0.0, 0.2537], ["H", 0.1667, 0.1667, 0.2537], ["H", 0.3333, 0.5, 0.2537], ["H", 0.5, 0.8333, 0.2537], ["H", 0.5, 0.3333, 0.2537], ["H", 0.6667, 0.6667, 0.2537], ["H", 0.8333, 0.0, 0.2537], ["H", 0.6667, 0.1667, 0.2537], ["H", 0.8333, 0.5, 0.2537], ["H", 0.0, 0.8333, 0.2537], ["H", 0.0, 0.3333, 0.2537], ["O", 0.5377, 0.3096, 0.806], ["Nb", 0.429, 0.831, 0.6568], ["Nb", 0.1946, 0.1946, 0.9359], ["O", 0.1845, 0.0088, 0.92], ["Nb", 0.5521, 0.4977, 0.715], ["Mg", 0.0781, 0.856, 0.7579], ["N", 0.9949, 0.0158, 0.9626], ["Nb", 0.2145, 0.484, 0.6604], ["O", 0.1694, 0.8442, 0.963], ["O", 0.3569, 0.7921, 0.7389], ["O", 0.1636, 0.8029, 0.8536], ["Nb", 0.1526, 0.9859, 0.6518], ["O", 0.151, 0.4937, 0.907], ["O", 0.8342, 0.3525, 0.9127], ["O", 0.0408, 0.7572, 0.7972], ["O", 0.8339, 0.2057, 0.6271], ["O", 0.7106, 0.5386, 0.9184], ["O", 0.3875, 0.4112, 0.8449], ["O", 0.3989, 0.9532, 0.6829], ["O", 0.3305, 0.1604, 0.6284], ["Nb", 0.0655, 0.1094, 0.7715], ["O", 0.5273, 0.5238, 0.9648], ["O", 0.4875, 0.6351, 0.9118], ["O", 0.1959, 0.1129, 0.6824], ["O", 0.562, 0.7862, 0.6707], ["N", 0.1683, 0.2048, 0.739], ["O", 0.4933, 0.9728, 0.6256], ["O", 0.6047, 0.2909, 0.8658], ["O", 0.6758, 0.3445, 0.6283], ["Mg", 0.0032, 0.8483, 0.9424], ["O", 0.1756, 0.03, 0.7868], ["O", 0.6964, 0.6299, 0.7852], ["Mg", 0.3455, 0.4781, 0.8839], ["N", 0.3545, 0.5552, 0.7956], ["O", 0.842, 0.6643, 0.9637], ["O", 0.1598, 0.6062, 0.7691], ["O", 0.8421, 0.8004, 0.6772], ["N", 0.9073, 0.9235, 0.7579], ["Nb", 0.3837, 0.728, 0.7803], ["O", 0.0182, 0.9989, 0.627], ["Nb", 0.0095, 0.3201, 0.8919], ["O", 0.5174, 0.6324, 0.733], ["N", 0.2541, 0.6758, 0.679], ["O", 0.4727, 0.9926, 0.9641], ["O", 0.4848, 0.3425, 0.7434], ["O", 0.6123, 0.5447, 0.6745], ["O", 0.1884, 0.3246, 0.9644], ["O", 0.4996, 0.1337, 0.913], ["O", 0.8187, 0.1441, 0.9649], ["O", 0.7031, 0.0405, 0.9111], ["Nb", 0.8995, 0.6703, 0.6979], ["O", 0.1848, 0.8577, 0.6253], ["O", 0.8363, 0.2345, 0.8665], ["Nb", 0.8444, 0.0203, 0.9375], ["O", 0.3595, 0.8183, 0.8138], ["O", 0.052, 0.7124, 0.7268], ["Nb", 0.3074, 0.1755, 0.7192], ["O", 0.2579, 0.9877, 0.7302], ["Nb", 0.1313, 0.9269, 0.8263], ["Nb", 0.8678, 0.381, 0.6507], ["O", 0.8409, 0.4469, 0.7783], ["Mg", 0.313, 0.6617, 0.9254], ["O", 0.5176, 0.5204, 0.6255], ["Mg", 0.6484, 0.4284, 0.7744], ["Nb", 0.2207, 0.4249, 0.823], ["O", 0.3323, 0.6662, 0.9647], ["O", 0.0796, 0.4912, 0.8242], ["Nb", 0.2527, 0.8034, 0.7087], ["O", 0.8145, 0.8328, 0.9204], ["N", 0.7508, 0.6183, 0.7278], ["Nb", 0.4647, 0.2824, 0.8412], ["O", 0.3283, 0.8381, 0.9061], ["O", 0.0001, 0.5148, 0.6248], ["O", 0.6736, 0.8277, 0.9638], ["O", 0.3069, 0.0924, 0.8409], ["O", 0.323, 0.4486, 0.6832], ["N", 0.845, 0.4948, 0.6798], ["O", 0.8169, 0.6808, 0.6249], ["Nb", 0.0151, 0.566, 0.7942], ["O", 0.6737, 0.8364, 0.6226], ["Nb", 0.6905, 0.7129, 0.6509], ["Nb", 0.345, 0.813, 0.8571], ["O", 0.3266, 0.1587, 0.9639], ["Nb", 0.3482, 0.986, 0.9328], ["Nb", 0.7075, 0.7536, 0.7587], ["O", 0.1063, 0.2599, 0.8009], ["Nb", 0.6387, 0.6588, 0.9348], ["O", 0.3152, 0.3168, 0.9093], ["O", 0.1819, 0.3623, 0.626], ["O", 0.991, 0.9488, 0.8374], ["O", 0.6641, 0.3309, 0.9655], ["O", 0.0175, 0.3695, 0.6722], ["O", 0.5267, 0.9885, 0.8619], ["Mg", 0.4959, 0.3507, 0.6504], ["O", 0.4578, 0.2969, 0.6918], ["O", 0.5894, 0.8302, 0.774], ["N", 0.0083, 0.1682, 0.9148], ["O", 0.3397, 0.6415, 0.8601], ["Nb", 0.8052, 0.4571, 0.9407], ["O", 0.3342, 0.6634, 0.6265], ["Nb", 0.6554, 0.1475, 0.8856], ["O", 0.0952, 0.8292, 0.6784], ["O", 0.1358, 0.3365, 0.8627], ["O", 0.9741, 0.503, 0.9637]]}, "structure_after_r2scan": {"lattice_angstrom": [[9.228, 5.328, 0.0], [-9.228, 5.328, 0.0], [0.0, 0.0, 46.398]], "sites_fractional": [["Si", 0.0021, 0.5035, 0.5889], ["Si", 0.1703, 0.8366, 0.5902], ["Si", 0.0017, 0.0003, 0.5908], ["Si", 0.1707, 0.3377, 0.591], ["Si", 0.3355, 0.6654, 0.5905], ["Si", 0.3332, 0.1644, 0.5923], ["Si", 0.5037, 0.5049, 0.5905], ["Si", 0.6684, 0.8348, 0.5883], ["Si", 0.4999, 0.996, 0.591], ["Si", 0.6678, 0.3335, 0.5923], ["Si", 0.8321, 0.669, 0.5897], ["Si", 0.8341, 0.1719, 0.5922], ["C", 0.1698, 0.6691, 0.5774], ["C", 0.3364, 0.0019, 0.5772], ["C", 0.1683, 0.1681, 0.5783], ["C", 0.3358, 0.5012, 0.5768], ["C", 0.4998, 0.832, 0.5765], ["C", 0.5004, 0.3334, 0.5789], ["C", 0.6677, 0.6681, 0.5754], ["C", 0.837, 0.0053, 0.5781], ["C", 0.6658, 0.1663, 0.5782], ["C", 0.8329, 0.5007, 0.5774], ["C", 0.0016, 0.8342, 0.5771], ["C", 0.0022, 0.3355, 0.5774], ["Si", 0.1674, 0.6672, 0.5363], ["Si", 0.3342, 0.0008, 0.5366], ["Si", 0.1671, 0.1669, 0.5369], ["Si", 0.3339, 0.5004, 0.5363], ["Si", 0.4993, 0.8326, 0.5361], ["Si", 0.4999, 0.3327, 0.5371], ["Si", 0.6664, 0.6665, 0.5357], ["Si", 0.8345, 0.0016, 0.5367], ["Si", 0.6662, 0.1665, 0.537], ["Si", 0.8326, 0.4997, 0.5365], ["Si", 0.0002, 0.8335, 0.5364], ["Si", 0.0002, 0.3332, 0.5366], ["C", 0.1667, 0.5, 0.5229], ["C", 0.3333, 0.8333, 0.5229], ["C", 0.1667, 1.0, 0.5229], ["C", 0.3333, 0.3333, 0.5229], ["C", 0.5, 0.6667, 0.5229], ["C", 0.5, 0.1667, 0.5229], ["C", 0.6667, 0.5, 0.5229], ["C", 0.8333, 0.8333, 0.5229], ["C", 0.6667, 1.0, 0.5229], ["C", 0.8333, 0.3333, 0.5229], ["C", 0.0, 0.6667, 0.5229], ["C", 0.0, 0.1667, 0.5229], ["Si", 0.1667, 0.5, 0.4821], ["Si", 0.3333, 0.8333, 0.4821], ["Si", 0.1667, 1.0, 0.4821], ["Si", 0.3333, 0.3333, 0.4821], ["Si", 0.5, 0.6667, 0.4821], ["Si", 0.5, 0.1667, 0.4821], ["Si", 0.6667, 0.5, 0.4821], ["Si", 0.8333, 0.8333, 0.4821], ["Si", 0.6667, 1.0, 0.4821], ["Si", 0.8333, 0.3333, 0.4821], ["Si", 0.0, 0.6667, 0.4821], ["Si", 0.0, 0.1667, 0.4821], ["C", 0.1667, 0.6667, 0.4685], ["C", 0.3333, 0.0, 0.4685], ["C", 0.1667, 0.1667, 0.4685], ["C", 0.3333, 0.5, 0.4685], ["C", 0.5, 0.8333, 0.4685], ["C", 0.5, 0.3333, 0.4685], ["C", 0.6667, 0.6667, 0.4685], ["C", 0.8333, 0.0, 0.4685], ["C", 0.6667, 0.1667, 0.4685], ["C", 0.8333, 0.5, 0.4685], ["C", 0.0, 0.8333, 0.4685], ["C", 0.0, 0.3333, 0.4685], ["Si", 0.1667, 0.6667, 0.4278], ["Si", 0.3333, 0.0, 0.4278], ["Si", 0.1667, 0.1667, 0.4278], ["Si", 0.3333, 0.5, 0.4278], ["Si", 0.5, 0.8333, 0.4278], ["Si", 0.5, 0.3333, 0.4278], ["Si", 0.6667, 0.6667, 0.4278], ["Si", 0.8333, 0.0, 0.4278], ["Si", 0.6667, 0.1667, 0.4278], ["Si", 0.8333, 0.5, 0.4278], ["Si", 0.0, 0.8333, 0.4278], ["Si", 0.0, 0.3333, 0.4278], ["C", 1.0, 0.5, 0.4144], ["C", 0.1667, 0.8333, 0.4144], ["C", 0.0, 0.0, 0.4144], ["C", 0.1667, 0.3333, 0.4144], ["C", 0.3333, 0.6667, 0.4144], ["C", 0.3333, 0.1667, 0.4144], ["C", 0.5, 0.5, 0.4144], ["C", 0.6667, 0.8333, 0.4144], ["C", 0.5, 1.0, 0.4144], ["C", 0.6667, 0.3333, 0.4144], ["C", 0.8333, 0.6667, 0.4144], ["C", 0.8333, 0.1667, 0.4144], ["Si", 1.0, 0.5, 0.3736], ["Si", 0.1667, 0.8333, 0.3736], ["Si", 0.0, 0.0, 0.3736], ["Si", 0.1667, 0.3333, 0.3736], ["Si", 0.3333, 0.6667, 0.3736], ["Si", 0.3333, 0.1667, 0.3736], ["Si", 0.5, 0.5, 0.3736], ["Si", 0.6667, 0.8333, 0.3736], ["Si", 0.5, 1.0, 0.3736], ["Si", 0.6667, 0.3333, 0.3736], ["Si", 0.8333, 0.6667, 0.3736], ["Si", 0.8333, 0.1667, 0.3736], ["C", 0.1667, 0.6667, 0.36], ["C", 0.3333, 0.0, 0.36], ["C", 0.1667, 0.1667, 0.36], ["C", 0.3333, 0.5, 0.36], ["C", 0.5, 0.8333, 0.36], ["C", 0.5, 0.3333, 0.36], ["C", 0.6667, 0.6667, 0.36], ["C", 0.8333, 0.0, 0.36], ["C", 0.6667, 0.1667, 0.36], ["C", 0.8333, 0.5, 0.36], ["C", 0.0, 0.8333, 0.36], ["C", 0.0, 0.3333, 0.36], ["H", 0.1667, 0.6667, 0.3369], ["H", 0.3333, 0.0, 0.3369], ["H", 0.1667, 0.1667, 0.3369], ["H", 0.3333, 0.5, 0.3369], ["H", 0.5, 0.8333, 0.3369], ["H", 0.5, 0.3333, 0.3369], ["H", 0.6667, 0.6667, 0.3369], ["H", 0.8333, 0.0, 0.3369], ["H", 0.6667, 0.1667, 0.3369], ["H", 0.8333, 0.5, 0.3369], ["H", 0.0, 0.8333, 0.3369], ["H", 0.0, 0.3333, 0.3369], ["Si", 0.9968, 0.4997, 0.9995], ["Si", 0.1664, 0.8325, 0.9989], ["Si", 0.9982, 0.002, 0.9999], ["Si", 0.1698, 0.3317, 0.9996], ["Si", 0.3311, 0.6643, 0.9985], ["Si", 0.33, 0.163, 0.9999], ["Si", 0.5015, 0.5017, 0.0003], ["Si", 0.6644, 0.8303, 0.0], ["Si", 0.4932, 0.9953, 0.9995], ["Si", 0.6627, 0.3298, 0.0019], ["Si", 0.8334, 0.6655, 0.0002], ["Si", 0.8288, 0.1609, 0.0002], ["C", 0.164, 0.665, 0.0127], ["C", 0.3306, 0.9981, 0.0137], ["C", 0.166, 0.1653, 0.014], ["C", 0.3335, 0.4993, 0.0132], ["C", 0.4985, 0.8318, 0.0129], ["C", 0.4969, 0.3316, 0.0132], ["C", 0.6678, 0.6665, 0.0138], ["C", 0.8303, 0.9971, 0.0141], ["C", 0.6628, 0.1629, 0.0131], ["C", 0.8306, 0.4978, 0.014], ["C", 0.9996, 0.8332, 0.0127], ["C", 0.9992, 0.3319, 0.0117], ["Si", 0.1661, 0.6664, 0.0537], ["Si", 0.3324, 0.9993, 0.0541], ["Si", 0.1666, 0.1662, 0.0543], ["Si", 0.3334, 0.4999, 0.0539], ["Si", 0.4997, 0.8331, 0.0538], ["Si", 0.4989, 0.3329, 0.0542], ["Si", 0.6671, 0.667, 0.0543], ["Si", 0.8327, 0.9992, 0.0543], ["Si", 0.6656, 0.1653, 0.0542], ["Si", 0.8331, 0.5, 0.0545], ["Si", 0.0001, 0.8335, 0.0538], ["Si", 0.0002, 0.3333, 0.0536], ["C", 0.1667, 0.5, 0.0677], ["C", 0.3333, 0.8333, 0.0677], ["C", 0.1667, 1.0, 0.0677], ["C", 0.3333, 0.3333, 0.0677], ["C", 0.5, 0.6667, 0.0677], ["C", 0.5, 0.1667, 0.0677], ["C", 0.6667, 0.5, 0.0677], ["C", 0.8333, 0.8333, 0.0677], ["C", 0.6667, 1.0, 0.0677], ["C", 0.8333, 0.3333, 0.0677], ["C", 0.0, 0.6667, 0.0677], ["C", 0.0, 0.1667, 0.0677], ["Si", 0.1667, 0.5, 0.1085], ["Si", 0.3333, 0.8333, 0.1085], ["Si", 0.1667, 1.0, 0.1085], ["Si", 0.3333, 0.3333, 0.1085], ["Si", 0.5, 0.6667, 0.1085], ["Si", 0.5, 0.1667, 0.1085], ["Si", 0.6667, 0.5, 0.1085], ["Si", 0.8333, 0.8333, 0.1085], ["Si", 0.6667, 1.0, 0.1085], ["Si", 0.8333, 0.3333, 0.1085], ["Si", 0.0, 0.6667, 0.1085], ["Si", 0.0, 0.1667, 0.1085], ["C", 0.1667, 0.6667, 0.1221], ["C", 0.3333, 0.0, 0.1221], ["C", 0.1667, 0.1667, 0.1221], ["C", 0.3333, 0.5, 0.1221], ["C", 0.5, 0.8333, 0.1221], ["C", 0.5, 0.3333, 0.1221], ["C", 0.6667, 0.6667, 0.1221], ["C", 0.8333, 0.0, 0.1221], ["C", 0.6667, 0.1667, 0.1221], ["C", 0.8333, 0.5, 0.1221], ["C", 0.0, 0.8333, 0.1221], ["C", 0.0, 0.3333, 0.1221], ["Si", 0.1667, 0.6667, 0.1628], ["Si", 0.3333, 0.0, 0.1628], ["Si", 0.1667, 0.1667, 0.1628], ["Si", 0.3333, 0.5, 0.1628], ["Si", 0.5, 0.8333, 0.1628], ["Si", 0.5, 0.3333, 0.1628], ["Si", 0.6667, 0.6667, 0.1628], ["Si", 0.8333, 0.0, 0.1628], ["Si", 0.6667, 0.1667, 0.1628], ["Si", 0.8333, 0.5, 0.1628], ["Si", 0.0, 0.8333, 0.1628], ["Si", 0.0, 0.3333, 0.1628], ["C", 1.0, 0.5, 0.1762], ["C", 0.1667, 0.8333, 0.1762], ["C", 0.0, 0.0, 0.1762], ["C", 0.1667, 0.3333, 0.1762], ["C", 0.3333, 0.6667, 0.1762], ["C", 0.3333, 0.1667, 0.1762], ["C", 0.5, 0.5, 0.1762], ["C", 0.6667, 0.8333, 0.1762], ["C", 0.5, 1.0, 0.1762], ["C", 0.6667, 0.3333, 0.1762], ["C", 0.8333, 0.6667, 0.1762], ["C", 0.8333, 0.1667, 0.1762], ["Si", 1.0, 0.5, 0.2171], ["Si", 0.1667, 0.8333, 0.2171], ["Si", 0.0, 0.0, 0.2171], ["Si", 0.1667, 0.3333, 0.2171], ["Si", 0.3333, 0.6667, 0.2171], ["Si", 0.3333, 0.1667, 0.2171], ["Si", 0.5, 0.5, 0.2171], ["Si", 0.6667, 0.8333, 0.2171], ["Si", 0.5, 1.0, 0.2171], ["Si", 0.6667, 0.3333, 0.2171], ["Si", 0.8333, 0.6667, 0.2171], ["Si", 0.8333, 0.1667, 0.2171], ["C", 0.1667, 0.6667, 0.2307], ["C", 0.3333, 0.0, 0.2307], ["C", 0.1667, 0.1667, 0.2307], ["C", 0.3333, 0.5, 0.2307], ["C", 0.5, 0.8333, 0.2307], ["C", 0.5, 0.3333, 0.2307], ["C", 0.6667, 0.6667, 0.2307], ["C", 0.8333, 0.0, 0.2307], ["C", 0.6667, 0.1667, 0.2307], ["C", 0.8333, 0.5, 0.2307], ["C", 0.0, 0.8333, 0.2307], ["C", 0.0, 0.3333, 0.2307], ["H", 0.1667, 0.6667, 0.2537], ["H", 0.3333, 0.0, 0.2537], ["H", 0.1667, 0.1667, 0.2537], ["H", 0.3333, 0.5, 0.2537], ["H", 0.5, 0.8333, 0.2537], ["H", 0.5, 0.3333, 0.2537], ["H", 0.6667, 0.6667, 0.2537], ["H", 0.8333, 0.0, 0.2537], ["H", 0.6667, 0.1667, 0.2537], ["H", 0.8333, 0.5, 0.2537], ["H", 0.0, 0.8333, 0.2537], ["H", 0.0, 0.3333, 0.2537], ["O", 0.523, 0.2878, 0.8048], ["Nb", 0.4327, 0.8249, 0.6568], ["Nb", 0.1915, 0.19, 0.9365], ["O", 0.181, 0.0043, 0.9206], ["Nb", 0.5391, 0.4849, 0.7135], ["Mg", 0.0759, 0.842, 0.7573], ["N", 0.9916, 0.0115, 0.963], ["Nb", 0.2174, 0.4773, 0.6601], ["O", 0.1671, 0.8408, 0.9634], ["O", 0.3388, 0.775, 0.7399], ["O", 0.1506, 0.7761, 0.8528], ["Nb", 0.1468, 0.9781, 0.6511], ["O", 0.1362, 0.4874, 0.909], ["O", 0.8272, 0.3421, 0.9132], ["O", 0.0368, 0.7344, 0.7954], ["O", 0.8353, 0.1988, 0.6271], ["O", 0.7078, 0.534, 0.9187], ["O", 0.3692, 0.3824, 0.8448], ["O", 0.4036, 0.9414, 0.6841], ["O", 0.3268, 0.1541, 0.6284], ["Nb", 0.0538, 0.089, 0.7707], ["O", 0.5247, 0.5203, 0.9651], ["O", 0.4841, 0.6261, 0.9122], ["O", 0.189, 0.101, 0.6823], ["O", 0.5618, 0.7756, 0.6715], ["N", 0.1626, 0.1889, 0.7388], ["O", 0.4931, 0.9688, 0.6261], ["O", 0.5887, 0.2729, 0.865], ["O", 0.6764, 0.3399, 0.6283], ["Mg", 0.0005, 0.8447, 0.9429], ["O", 0.1628, 0.0103, 0.7866], ["O", 0.6919, 0.6109, 0.7853], ["Mg", 0.3448, 0.4666, 0.883], ["N", 0.3419, 0.5336, 0.7985], ["O", 0.8378, 0.6605, 0.964], ["O", 0.1477, 0.5685, 0.7676], ["O", 0.8395, 0.7937, 0.6767], ["N", 0.8968, 0.9036, 0.7579], ["Nb", 0.3727, 0.7015, 0.7806], ["O", 0.0135, 0.994, 0.6269], ["Nb", 0.9995, 0.3155, 0.8936], ["O", 0.502, 0.6114, 0.7341], ["N", 0.2557, 0.6678, 0.6785], ["O", 0.4692, 0.9877, 0.9643], ["O", 0.4772, 0.3308, 0.7423], ["O", 0.6172, 0.535, 0.674], ["O", 0.1862, 0.3209, 0.9646], ["O", 0.4962, 0.127, 0.9135], ["O", 0.8144, 0.1375, 0.9652], ["O", 0.6951, 0.0303, 0.9116], ["Nb", 0.892, 0.6594, 0.6974], ["O", 0.1807, 0.852, 0.6253], ["O", 0.8274, 0.2245, 0.8671], ["Nb", 0.8416, 0.0149, 0.9381], ["O", 0.3503, 0.7959, 0.8135], ["O", 0.0431, 0.6997, 0.7263], ["Nb", 0.3021, 0.1626, 0.7187], ["O", 0.2557, 0.9768, 0.73], ["Nb", 0.1176, 0.8989, 0.8256], ["Nb", 0.8696, 0.3722, 0.6505], ["O", 0.8277, 0.4216, 0.7764], ["Mg", 0.31, 0.6532, 0.9253], ["O", 0.5175, 0.5171, 0.6257], ["Mg", 0.6361, 0.4076, 0.7734], ["Nb", 0.1969, 0.3946, 0.8233], ["O", 0.3292, 0.663, 0.9647], ["O", 0.0623, 0.4678, 0.8231], ["Nb", 0.2468, 0.7911, 0.7082], ["O", 0.8121, 0.8292, 0.9208], ["N", 0.7391, 0.6037, 0.7272], ["Nb", 0.4489, 0.2574, 0.84], ["O", 0.32, 0.8298, 0.9069], ["O", 0.0, 0.5095, 0.625], ["O", 0.671, 0.823, 0.9641], ["O", 0.2934, 0.0645, 0.8401], ["O", 0.3293, 0.4452, 0.6835], ["N", 0.8482, 0.4861, 0.6796], ["O", 0.8178, 0.6768, 0.6247], ["Nb", 0.0035, 0.5401, 0.7916], ["O", 0.6711, 0.8324, 0.6231], ["Nb", 0.6885, 0.7045, 0.6502], ["Nb", 0.338, 0.8004, 0.8568], ["O", 0.3236, 0.1553, 0.9642], ["Nb", 0.3433, 0.9785, 0.9333], ["Nb", 0.699, 0.7314, 0.7584], ["O", 0.0837, 0.2306, 0.8009], ["Nb", 0.6364, 0.6536, 0.9352], ["O", 0.3119, 0.3119, 0.9099], ["O", 0.1849, 0.3562, 0.626], ["O", 0.9746, 0.914, 0.8374], ["O", 0.6623, 0.33, 0.9657], ["O", 0.0223, 0.3643, 0.6718], ["O", 0.5182, 0.9754, 0.8621], ["Mg", 0.4988, 0.3434, 0.6498], ["O", 0.4533, 0.2843, 0.6909], ["O", 0.5762, 0.8022, 0.7746], ["N", 0.0046, 0.1653, 0.9154], ["O", 0.3372, 0.6349, 0.8629], ["Nb", 0.8033, 0.4531, 0.9409], ["O", 0.3341, 0.6585, 0.6266], ["Nb", 0.6473, 0.1346, 0.8859], ["O", 0.0928, 0.8211, 0.6783], ["O", 0.1317, 0.338, 0.8638], ["O", 0.9701, 0.4992, 0.9639]]}, "definitions": "The barrier for holes is the channel's valence edge less the insulator's, and that for electrons is the insulator's conduction edge less the channel's. By our own rule, the glass's valence edge passes over one filled level for every 20 anions, which in oxides usually puts it 0.2 to 0.7 eV under the highest, and with nitrogen can put it further. Its conduction edge passes over up to as many empty levels that are spread over fewer than ten atoms.", "run_times": ["r²SCAN and HSE06 on the channel's crystal (8 atoms): 8 s on 16 vCPUs (Intel Xeon).", "melt, quench and vibrations of the glass with PET-MAD, 6 runs (105 atoms): 1,628 to 2,137 s each on 4 vCPUs (AMD EPYC).", "r²SCAN relaxation of the glass in the DFT code, 6 runs (105 atoms): 255 to 582 s each on 16 vCPUs (AMD EPYC, Intel Xeon).", "levels of the glass in the DFT code, once with HSE06 and twice with dielectric-dependent PBE0, 6 runs (105 atoms): 247 to 848 s each on 16 vCPUs (AMD EPYC, Intel Xeon).", "melt and quench of the insulator on the channel with PET-MAD, 10 runs (272 atoms): 800 to 2,025 s each on 16 vCPUs (AMD EPYC, Intel Xeon).", "r²SCAN relaxation of the stack in the DFT code, 10 runs (368 atoms): 185 to 612 s each on 16 vCPUs (AMD EPYC, Intel Xeon)."]}